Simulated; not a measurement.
{"formula": "SnTe3", "space_group": "Cmcm", "property": "orbital make-up of the electronic states", "method": {"name": "r²SCAN+rVV10, with Löwdin's projections of the states", "program": "our DFT code", "known_error": "In our tests on 61 crystals, our DFT code and VASP agreed within 0.05 eV on a centre and 1 point on a share nine times in ten, but another choice of orbitals often changes a share by 10 to 60% of itself, and typically moves a centre by 0.1 eV, or by 0.3 for an early metal's d and 0.7 for a metal's p."}, "notes": ["Our DFT code projects the states on free atoms' orbitals, made orthogonal by Löwdin's method, and our own script averages over energy, so counts and shares are approximate.", "A shell's centre is the mean energy of the middle 80% of its filled states, over all its element's atoms, and its marks are the means around their 10% and 90% points. Its count includes its share of the bonds, so a formally empty shell has one too.", "Energies are from the Fermi level, and states are counted down to −17 eV. A shell may have gaps between its marks, so its centre is a mean and needn't be a level. Weight in a distant band can pull a mark far out, and the centre too.", "Densities of states are of both spins, and are converged to about 5%, except beside narrow peaks and in dips. Those at the Fermi level are averaged over about 0.1 eV, so beside a steep edge they take in its tail.", "The rest of the states lies in shells that aren't named, such as most elements' outer s, or in no orbital, as between the atoms.", "These states are calculated without spin–orbit coupling, which would split Sn 5p and Te 5p."], "caution": "The crystal's structure or ground state is in some doubt; see the notes after the results.", "values": {"filled_shells": {"Sn 5s": {"electrons_per_atom": 1.8, "centre_eV": -6.49, "lower_mark_eV": -10.0, "upper_mark_eV": -1.1}, "Sn 5p": {"electrons_per_atom": 2.1, "centre_eV": null, "lower_mark_eV": null, "upper_mark_eV": -1.2}, "Te 5s": {"electrons_per_atom": 1.9, "centre_eV": -11.31, "lower_mark_eV": -12.9, "upper_mark_eV": -6.7}, "Te 5p": {"electrons_per_atom": 4.1, "centre_eV": -2.92, "lower_mark_eV": -6.3, "upper_mark_eV": -0.7}}, "states_at_the_fermi_level_per_eV_per_atom": 0.59, "mean_states_per_eV_per_atom_in_ranges_from_the_fermi_level": {"−1.5 to 0 eV": 0.59, "−0.3 to 0 eV": 0.66, "0 to 0.3 eV": 0.41, "0 to 1.5 eV": 0.38}, "shares_at_the_fermi_level_percent": {"Te 5p": 78, "Sn 5s": 8, "Sn 5p": 7, "Te 5s": 4, "the rest": 2}, "states_at_the_fermi_level_per_eV_per_atom_of_its_element": {"Sn 5s": 0.2, "Sn 5p": 0.16, "Te 5s": 0.03, "Te 5p": 0.62}}, "structure": {"cell": {"a": 4.355, "b": 27.063, "c": 4.337}, "sites": [["Sn", "4c", 0, 0.1876, 0.25], ["Te", "4c", 0, 0.0713, 0.25], ["Te", "4c", 0, 0.3012, 0.25], ["Te", "4c", 0, 0.4355, 0.25]], "relaxed_in": "r²SCAN+rVV10", "starting_structure": "a calculated one from the Alexandria database"}, "ground_state": {"method": "r²SCAN+rVV10", "program": "our DFT code", "energy_above_hull_meV_per_atom": 66, "magnetic_order": "none"}, "notes_on_the_results": {"notes": ["Part of Sn 5p lies far down, among the s bands, which pull its lower mark down to −11.3 eV, and can pull its centre too, which comes out at −4.09 eV, so neither is given as a value.", "Within 1.5 eV of the Fermi level the density of states, per eV and atom and averaged over about 0.1 eV, is highest (0.74) at the lower end of that range. Within 1.5 eV of the Fermi level it is lowest (0.28) at +0.95 eV.", "The remaining notes are on the crystal's structure and ground state.", "Another structure of this formula, one from Alexandria in space group P4/mmm, lies 5 meV per atom below the crystal."]}, "run_times": {"this_property": ["Our DFT code, r²SCAN+rVV10 single point with density of states (8 atoms, 8×8×8 k-mesh, 15×15×15 k-mesh for the density of states): 40 s on 16 vCPUs (AMD EPYC)."]}}